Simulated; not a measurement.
{"formula": "BaCF", "space_group": "C2/m", "property": "refractive index and optical absorption", "method": {"name": "r²SCAN by independent particles, moved to HSE06's gap, without excitons, local fields, phonons or spin–orbit coupling", "program": "dft", "known_error": "In our tests on 54 crystals with direct gaps over 1.2 eV, it missed the refractive index measured below the gap by 3% on average, while Abbe numbers were about a quarter too high, and absorption near the edge was often only half the measured."}, "notes": ["Local fields, which are strong in a molecule or a molecular ion, would lower the index most along its bonds, and can halve the birefringence.", "The onsets rest on HSE06's gap, which is too narrow in such halides, and leave out excitons, which lower a real edge and so take back part of that error. In our tests on five, that gap lay from 1.5 eV under the measured edge of absorption to 0.3 above it.", "Coordinates of k are in the reciprocal axes of the conventional cell.", "The remaining notes are on the crystal's structure and ground state.", "The gap in r²SCAN is typically 20 to 30% too narrow, by our tests."], "values": {"refractive_index_at_long_wavelengths": 1.7, "electronic_permittivity": 2.87, "refractive_index_at_589_nm": 1.72, "refractive_index_at_589_nm_by_polarisation": {"at 34° from a": 1.67, "along b": 1.67, "at 29° from c": 1.82}, "birefringence_at_long_wavelengths": 0.134, "birefringence_at_589_nm": 0.15, "abbe_number": 37, "onset_of_direct_absorption_at_1_per_μm_eV": 5.31, "onset_above_band_gap_eV": 0.72, "onset_of_direct_absorption_at_10_per_μm_eV": 5.54, "direct_absorption_at_589_nm_per_μm": 0, "efficiency_of_an_ideal_solar_cell_0.5_μm_thick_by_direct_absorption_percent": 0.0}, "structure": {"cell": {"a": 7.715, "b": 4.382, "c": 7.659, "beta": 94.78}, "sites": [["Ba", "4i", 0.1488, 0, 0.2665], ["C", "4i", 0.4602, 0, 0.068], ["F", "4i", 0.176, 0, 0.6139]], "relaxed_in": "r²SCAN", "starting_structure": "a calculated one from the Alexandria database"}, "ground_state": {"method": "r²SCAN", "program": "dft", "energy_above_hull_meV_per_atom": 28, "magnetic_order": "none"}, "notes_on_the_results": {"notes": ["Every transition is moved up by 1.02 eV, which makes the least direct gap 4.76 eV, as in HSE06. The band gap in HSE06 is 4.59 eV, and without phonons nothing is absorbed between the two.", "The transition across r²SCAN's least direct gap, at the zone-boundary point k = (0.5, 0.5, 0), is forbidden or nearly so: its Kane energy 2|p|²/m is under 0.01 eV. The first transition at that point whose mean Kane energy is 1 eV or more lies 0.56 eV higher.", "Direct absorption that is under 1 per μm, but can still matter in a thick piece, begins at the least direct gap of 4.76 eV.", "Some polarisation reaches 1 per μm at 5.30 eV, and at 5.44 eV all of them do, a spread of 0.13 eV. The first polarisation lies at 26° from a and the last at 31° from c, 90° apart.", "Up to 12 eV, the mean ε₂, smoothed by 0.1 eV, has peaks of 2.1 at 6.0 eV, 3.6 at 8.7 eV and 2.8 at 10.4 eV."]}, "run_times": {"this_property": ["HSE06 single point with band energies (6 atoms, 50 k-points, bands at 4 k-points): 9 s on 16 vCPUs (AMD EPYC).", "r²SCAN single point with independent-particle optics (6 atoms, 128 k-points, 64-point k-mesh for the optics, 57 bands, k·p interpolation between the k-points): 31 s on 4 vCPUs (AMD EPYC).", "r²SCAN single point with independent-particle optics (6 atoms, 128 k-points, 1 k-point for the optics, 24 empty bands): 6 s on 4 vCPUs (AMD EPYC).", "Together these used 4.9 vCPU-minutes."]}}